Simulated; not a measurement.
{"formula": "CaPd4ZnSb2", "space_group": "R-3m", "property": "electric field gradients and quadrupole couplings", "method": {"name": "r²SCAN", "program": "our DFT code", "known_error": "In our tests on 74 crystals, 83 quadrupole couplings of various elements lay typically 10% from the measured ones, and within 25% four times in five, though small ones can be far off."}, "notes": ["The gradients are for atoms at rest. Vzz is the tensor's principal value of largest size. A coupling is the size of eQVzz/h, for the isotope's tabulated quadrupole moment Q (Stone, IAEA, INDC(NDS)-0833, 2021). A site's number counts its element's sites in the structure's order.", "Spin–orbit coupling is left out, which can move the gradients at and beside Sb. In our tests it moved some heavy elements' by next to nothing, and Bi's in Bi₂Se₃ by over half."], "caution": "Some of these results are doubtful; see the notes after them.", "values": {"sites": {"Ca": {"Vzz_1e21_V_per_m2": -0.21, "asymmetry": 0.0, "isotope": "43Ca", "quadrupole_coupling_size_MHz": 0.211, "highest_NQR_line_MHz": 0.045}, "Pd1": {"Vzz_1e21_V_per_m2": 1.55, "asymmetry": 0.0, "isotope": "105Pd", "quadrupole_coupling_size_MHz": 24.7, "highest_NQR_line_MHz": 7.41}, "Pd2": {"Vzz_1e21_V_per_m2": 3.63, "asymmetry": 0.0, "isotope": "105Pd", "quadrupole_coupling_size_MHz": 58.0, "highest_NQR_line_MHz": 17.4}, "Zn": {"Vzz_1e21_V_per_m2": -0.8, "asymmetry": 0.0, "isotope": "67Zn", "quadrupole_coupling_size_MHz": 2.36, "highest_NQR_line_MHz": 0.709}, "Sb": {"Vzz_1e21_V_per_m2": 3.41, "asymmetry": 0.0, "Vzz_axis": "along c (towards a neighbouring Pd)", "isotope": "121Sb", "quadrupole_coupling_size_MHz": 44.8, "highest_NQR_line_MHz": 13.4}}}, "structure": {"cell": {"a": 4.489, "c": 26.357}, "sites": [["Ca", "3a", 0, 0, 0], ["Pd", "6c", 0, 0, 0.1417], ["Pd", "6c", 0, 0, 0.4061], ["Zn", "3b", 0, 0, 0.5], ["Sb", "6c", 0, 0, 0.2482]], "relaxed_in": "r²SCAN", "starting_structure": "a calculated one from the Alexandria database"}, "ground_state": {"method": "r²SCAN", "program": "our DFT code", "energy_above_hull_meV_per_atom": 106, "magnetic_order": "none"}, "notes_on_the_results": {"notes": ["At Sb, a coarser mesh of k-points changes the gradient by 5%.", "By Löwdin's projections, Sb's p orbital along the axis of Vzz holds 1.27 electrons, and the two across it 1.21 each on average. These counts move charge from anions to cations, so they compare only between sites with like neighbours, and to about 0.03 electron. In our tests an imbalance of under 0.2 electron followed the gradient poorly.", "The gradient at Pd1 and Pd2 is what is left of large parts that cancel. In our repeats of gradients over 0.3 × 10²¹ V/m² that passed our other checks, our DFT code's and VASP's sizes differed by over a quarter at 3 of 36 sites of Pd and 12 of 55 of Pt.", "At Ca, Pd1, Pd2 and Zn, a coarser mesh of k-points may change the gradient by up to a quarter, or by 0.04 × 10²¹ V/m² where it is small."]}, "run_times": {"this_property": ["Our DFT code, r²SCAN single point with electric field gradients, 2 runs (8 atoms): 8 s (1,372 k-points) and 17 s (2,916 k-points) on 16 vCPUs (AMD EPYC).", "Our DFT code, r²SCAN single point (8 atoms, 722 k-points): 29 s on 4 vCPUs (AMD EPYC).", "Together these used 8.6 vCPU-minutes."]}}